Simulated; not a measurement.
{"reaction": "Zn(acac)2(PH3) → Zn(acac)2 + PH3", "what": "Loss of PH3 from bis(acetylacetonato)(phosphine)zinc as a neutral molecule, in the gas", "ligands": {"acac": "acetylacetonato", "PH3": "phosphine"}, "about": "Each species is calculated as one uncharged molecule in vacuum, in its lowest form found, whatever its form in a real solid, liquid or vapour. Molecules are chosen to fill series, and some have never been made.", "series": ["Loss of L from Zn(acac)2L as a neutral molecule, in the gas", "Loss of PH3 from Zn(PH3)Z2 as a neutral molecule, in the gas"], "method": {"program": "The DFT code, in Gaussian basis sets, with all electrons and scalar relativity (X2C).", "structures": "Shapes, conformers and spins were searched with the learned potential OrbMol-v2. The lowest few of each spin were then relaxed in PBE0-D3(BJ), which also gave the harmonic vibrations. That used x2c-TZVPPall on C and H, and the energies' basis on other atoms.", "energies": "Single points on those structures, each with a search for lower electronic states, in x2c-TZVPPall (quadruple zeta from K on) with added diffuse functions, and with no counterpoise correction. Open shells are unrestricted, and so is a singlet where that lowers it. Each species has the spin that is lowest in ωB97M-V, which is the main method. ωB97M(2) is a double hybrid.", "CCSD(T)": "On restricted Hartree–Fock orbitals, in x2c-TZVPPall, plus MP2's change on going to x2c-QZVPPall with added diffuse functions. Hf to Hg instead have cc-pwCVTZ-PP and cc-pwCVQZ-PP, with core potentials. The valence is correlated, with any shells just under it, and the rest is frozen. It isn't extrapolated to a complete basis.", "thermal_terms": "An ideal gas at 1 bar, of rigid rotors with PBE0-D3(BJ)'s unscaled harmonic vibrations. The entropy of modes under about 100 cm⁻¹ is damped by Grimme's formula. Only one conformer counts, so entropies and free energies of floppy molecules are rough. All the methods share these terms, and the spin–orbit shift.", "charges_and_bond_orders": "Intrinsic charges and spin populations come from the DFT code's own form of intrinsic atomic orbitals, and bond orders are Wiberg–Mayer indices in similar orbitals.", "spin_orbit_coupling": "Only degenerate radicals' first-order lowering is counted, from their PBE0 orbitals, or for a free atom from the DFT code's built-in PBE atom."}, "check_against_measurements": "This reaction counts as unchecked, as the check had too few cases like it. On 25 measured binding enthalpies of neutral ligands (mostly CO on transition metals, and amines and ethers on group 13), ωB97M-V is off by a mean of 13 kJ/mol (12%), and misses the marks that were set beforehand.", "check_of_the_search": "Of 139 random reactions that were searched again, with 2.5 times the effort and other random starts, 0 of 263 species and 2 of 32 saddles came out over 4 kJ/mol lower. The largest fall in a barrier was 41 kJ/mol (13%). The reaction enthalpies moved by a mean of 0.1 kJ/mol (0.04%). That leaves out 1 whose repeat hadn't ended.", "products_less_reactants": {"enthalpy_at_298_K_kJ_per_mol": {"ωB97M-V": 11.1, "PBE0-D3(BJ)": 11.2, "r²SCAN-D4": 10.8, "ωB97M(2)": 10.6, "CCSD(T)": 11.7}, "agreement": "The 5 values agree on its sign. They span 1 kJ/mol, or 11% of ωB97M-V's.", "its_parts_kJ_per_mol": {"ωB97M-V electronic energy": 16.5, "spin–orbit shift": 0.0, "PBE0-D3(BJ) zero-point energy": -3.3, "heating to 298 K": -2.1}, "PBE0-D3(BJ)_entropy_at_298_K_J_per_mol_K": 105, "ωB97M-V_Gibbs_energy_at_1_bar_kJ_per_mol": {"298 K": -20, "500 K": -45, "700 K": -69}, "D3(BJ)_dispersion's_part_of_PBE0's_value_kJ_per_mol": 13.8}, "the_broken_bond_in_PBE0-D3(BJ)": {"ligand": "PH3", "binds": "not bonded to the centre", "distances_Å": {"Zn–P": 3.987}, "bond_order": 0.0, "ligand's_intrinsic_charge_e": -0.01, "ligand's_Bader_charge_e": 0.0, "electronic_energy_to_part_the_unrelaxed_fragments_kJ_per_mol": 17, "their_relaxation_afterwards_kJ_per_mol": {"the rest": 0, "the ligand": 0}}, "ceilings_on_the_rate": {"method": "A rough ceiling, as no path was searched: the equilibrium constant, times the rate at which the two products would rejoin if every collision of hard spheres 5 Å across did so, and at most kT/h. A barrier to rejoining, a change of spin or the need to line up makes the real rate lower, perhaps by powers of ten. It's the forward rate alone, in the high-pressure limit, so a small molecule at a reactor's pressure can be far slower, and a surface far faster. The rates aren't checked against measurements, and an error of 10 kJ/mol changes one 8-fold at 300 °C. The methods share their entropies, whose error can be tenfold too, and isn't in the spread.", "200 °C": "In every method it's at the cap that kT/h sets, 10^13.0 per s, so the energies don't limit it.", "300 °C": "In every method it's at the cap that kT/h sets, 10^13.1 per s, so the energies don't limit it.", "400 °C": "In every method it's at the cap that kT/h sets, 10^13.1 per s, so the energies don't limit it."}, "species": [{"species": "Zn(acac)2(PH3)", "name": "bis(acetylacetonato)(phosphine)zinc", "formula": "C10H17O4PZn", "spin": "singlet", "starts_relaxed": {"by the learned potential": 48, "by DFT, until clearly higher": 4}, "in_PBE0-D3(BJ)": {"bonds_to_the_centre": [{"ligand": "acac", "count": 2, "binds": "by 2 of its 2 possible donor atoms", "distances_Å": {"Zn–O": [1.933, 1.942]}, "sum_of_those_bonds'_orders": 0.43, "ligand's_intrinsic_charge_e": -0.76}, {"ligand": "PH3", "count": 1, "binds": "not bonded to the centre", "distances_Å": {"Zn–P": 3.987}, "bond_order": 0.0, "ligand's_intrinsic_charge_e": -0.01}], "angles_degrees": {"O–Zn–O": [97, 115, 118]}, "centre's_charge_e": {"intrinsic": 1.53, "Bader": 1.39}, "dipole_moment_D": 0.6, "highest_filled_level_eV": -6.71, "orbital_gap_eV": 5.39, "zero_point_energy_kJ_per_mol": 658.7, "entropy_at_298_K_J_per_mol_K": 661, "strongest_harmonic_infrared_bands_[cm⁻¹,km/mol]": [[1448, 482], [1473, 153], [1507, 389], [1575, 909], [1643, 1191]], "atoms_Å": "Zn 0.000 0.000 0.000; C 4.133 0.744 -0.159; C 2.761 0.510 0.395; O 1.855 0.324 -0.472; C 2.577 0.511 1.782; C 1.366 0.307 2.455; C 1.355 0.342 3.954; O 0.240 0.089 1.916; H 4.104 1.611 -0.823; H 4.420 -0.113 -0.772; H 4.879 0.904 0.616; H 3.451 0.685 2.392; H 0.661 1.117 4.285; H 2.340 0.531 4.376; H 0.974 -0.610 4.328; C -2.145 -2.962 -2.057; C -1.732 -1.617 -1.541; O -0.752 -1.626 -0.737; C -2.430 -0.483 -1.974; C -2.172 0.841 -1.602; C -3.016 1.934 -2.182; O -1.264 1.227 -0.805; H -3.010 -2.913 -2.714; H -1.305 -3.406 -2.596; H -2.363 -3.617 -1.211; H -3.243 -0.646 -2.666; H -3.814 1.556 -2.818; H -2.376 2.601 -2.764; H -3.442 2.527 -1.371; P 1.457 0.285 -3.701; H 0.959 -0.838 -2.996; H 0.651 1.204 -2.983; H 0.511 0.149 -4.753"}}, {"species": "Zn(acac)2", "name": "bis(acetylacetonato)zinc", "formula": "C10H14O4Zn", "spin": "singlet", "starts_relaxed": {"by the learned potential": 32, "by DFT, until clearly higher": 1}, "in_PBE0-D3(BJ)": {"bonds_to_the_centre": [{"ligand": "acac", "count": 2, "binds": "by 2 of its 2 possible donor atoms", "distances_Å": {"Zn–O": [1.937, 1.938]}, "sum_of_those_bonds'_orders": 0.42, "ligand's_intrinsic_charge_e": -0.77}], "angles_degrees": {"O–Zn–O": [97, 116]}, "centre's_charge_e": {"intrinsic": 1.53, "Bader": 1.39}, "dipole_moment_D": 0.0, "highest_filled_level_eV": -6.66, "orbital_gap_eV": 5.4, "zero_point_energy_kJ_per_mol": 592.5, "entropy_at_298_K_J_per_mol_K": 556, "strongest_harmonic_infrared_bands_[cm⁻¹,km/mol]": [[1449, 467], [1474, 150], [1509, 410], [1575, 941], [1645, 1249]], "atoms_Å": "Zn 0.000 0.000 0.000; C -3.290 -1.869 1.816; C -2.188 -0.886 1.556; O -1.479 -1.131 0.536; C -2.027 0.196 2.430; C -1.056 1.200 2.333; C -1.033 2.287 3.365; O -0.166 1.290 1.436; H -2.858 -2.865 1.930; H -3.947 -1.903 0.944; H -3.874 -1.622 2.700; H -2.718 0.263 3.258; H -1.147 3.251 2.867; H -1.812 2.171 4.115; H -0.056 2.292 3.852; C 3.704 -1.571 -1.196; C 2.396 -0.840 -1.245; O 1.721 -0.873 -0.173; C 2.026 -0.195 -2.431; C 0.846 0.528 -2.646; C 0.616 1.155 -3.988; O -0.078 0.715 -1.800; H 4.316 -1.150 -0.395; H 3.518 -2.616 -0.940; H 4.250 -1.519 -2.135; H 2.716 -0.262 -3.259; H 0.484 2.231 -3.859; H 1.431 0.969 -4.685; H -0.316 0.767 -4.406"}}, {"species": "PH3", "name": "phosphine", "formula": "H3P", "smiles": "P", "spin": "singlet"}], "notes_on_the_results": {"remarks": ["In the lowest form found, PH3 is only loosely held, over 1.3 times the sum of the covalent radii from the centre."]}, "run_times": ["search over shapes, conformers and spins, with the learned potential OrbMol-v2, 3 runs (4 to 33 atoms): 8 to 366 s each on 4 vCPUs (AMD EPYC).", "PBE0-D3(BJ) relaxations and vibrations, in the DFT code, 2 runs (29 to 33 atoms): 352 to 996 s each on 16 vCPUs (AMD EPYC).", "single points in four functionals, with PBE0's charges and bond orders, in the DFT code, 2 runs (29 to 33 atoms): 192 to 290 s each on 16 vCPUs (AMD EPYC).", "PBE0-D3(BJ) relaxations and vibrations, in the DFT code (4 atoms): 8 s on 4 vCPUs (AMD EPYC).", "single points in four functionals, with PBE0's charges and bond orders, in the DFT code (4 atoms): 8 s on 4 vCPUs (AMD EPYC).", "CCSD(T) in a triple-zeta basis, and MP2 in a quadruple-zeta one, in the DFT code, 2 runs (29 to 33 atoms): 56 to 114 s each on one H200.", "CCSD(T) in a triple-zeta basis, and MP2 in a quadruple-zeta one, in the DFT code (4 atoms): 4 s on 4 vCPUs (AMD EPYC).", "PBE0-D3(BJ) single points of the two unrelaxed fragments, in the DFT code (29 atoms): 37 s on 8 vCPUs (AMD EPYC)."]}